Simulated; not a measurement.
{"formula": "Nb2MoO8", "space_group": "P1", "property": "surface energy and band edges", "of": {"face": "(0 1 1)", "terminations": ["O, with O at 0.12 Å, O at 0.75 Å, Mo at 0.97 Å and O at 1.32 Å beneath it as cut", "O, with Nb at 1.65 Å beneath it as cut"]}, "method": {"name": "r²SCAN on a slab", "program": "dft"}, "notes": ["The cut isn't flat, but goes round some atoms.", "The cut breaks 7.2 Nb–O (1.90 to 2.21 Å) and 2.4 Mo–O (2.28 Å) bonds per nm², for the two new faces together.", "The slab's two sides differ, so its energy and stress are their means, and any pair of numbers is in the order of the terminations.", "The slab is bare and stoichiometric. A learned potential (PET-OMat) chose its cut.", "The remaining notes are on the crystal's structure and ground state.", "The gap in r²SCAN is typically 20 to 30% too narrow, by our tests."], "caution": "Some of these results are doubtful; see the notes after them.", "values": {"mean_surface_energy_J_per_m2": null, "ionisation_energy_eV": null, "electron_affinity_eV": null}, "structure": {"cell": {"a": 3.855, "b": 3.982, "c": 10.274, "alpha": 89.59, "beta": 79.19, "gamma": 89.85}, "sites": [["Nb", "1a", 0, 0, 0], ["Nb", "1a", 0.3686, 0.1323, 0.2625], ["Mo", "1a", 0.2764, 0.1532, 0.6317], ["O", "1a", 0.1059, 0.0658, 0.8135], ["O", "1a", 0.238, 0.5828, 0.6315], ["O", "1a", 0.2877, 0.0742, 0.4492], ["O", "1a", 0.3681, 0.5784, 0.2603], ["O", "1a", 0.4761, 0.0607, 0.0486], ["O", "1a", 0.7226, 0.0939, 0.6315], ["O", "1a", 0.8936, 0.072, 0.2135], ["O", "1a", 0.9983, 0.5542, 0.0014]], "relaxed_in": "r²SCAN", "starting_structure": "a calculated one from the Alexandria database", "slab": {"atoms": 55, "thickness_A": 18.6, "surface_cell": {"a": 3.85, "b": 10.99, "gamma": 100.0}}}, "ground_state": {"method": "r²SCAN", "program": "dft", "energy_above_hull_meV_per_atom": 14, "magnetic_order": "none"}, "notes_on_the_results": {"notes": ["As cut, the slab has an electric field inside, from a polar cut or from charge that passes between its sides, and it wasn't relaxed. Another termination of this face needn't have one. Such a field tilts a slab's levels, and makes its energy depend on its thickness. So its figures are unreliable, and none is given as a value."], "on_the_method": {"known_error": "None applies, since it gives no value."}}, "run_times": {"this_property": ["The learned potential PET-OMat, first guess at the structure, which DFT may not use (11 atoms): 11 s on 4 vCPUs (Intel Xeon).", "The learned potential PET-OMat, screening and relaxations of candidate slabs, 6 runs (at most 128 atoms): from 83 s (1 face) to 9.2 min (14 faces) on 16 vCPUs, summing to 23 min.", "r²SCAN single point, 21 runs: from 26 s (33 atoms, 36 k-points, cell with vacuum) to 7.2 min (110 atoms, 40 k-points, cell with vacuum) on 16 vCPUs (AMD EPYC), summing to 35 min.", "r²SCAN single point, 7 runs: from 10 s (11 atoms, 84 k-points) to 18 s (22 atoms, 42 k-points) on 4 vCPUs (AMD EPYC), summing to 96 s.", "r²SCAN single point with band energies, 2 runs (11 atoms, bands at 1 k-point): 9 s (50 k-points) and 10 s (60 k-points) on 4 vCPUs (AMD EPYC).", "HSE06 single point with band energies (11 atoms, 60 k-points, bands at 4 k-points): 25 s on 16 vCPUs (AMD EPYC).", "Together these used 15 vCPU-hours.", "These runs were for 8 cuts of its faces together."]}}